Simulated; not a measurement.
{"formula": "NaLi3Mg4F12", "space_group": "Im-3", "property": "relaxed structure and formation energy", "method": {"name": "r²SCAN", "program": "dft", "known_error": "On oxides and halides in our tests, it missed measured formation enthalpies by 0.07 eV per atom and volumes by 1% on average. Its competing phases and elements may have used any of our builds. Put on one zero, their energies agreed within 0.13 meV per atom in nine of ten, but about one magnetic run in fifty ended in another state."}, "notes": ["A learned potential took the relaxation's first steps, and DFT finished it. No distortion of lower symmetry was looked for, except any that an order of spins or orbitals brings, so the crystal may be unstable against one.", "The hull is built from a list of measured and predicted phases of these elements, in the same method. Most of those were relaxed by a learned potential and then loosely by DFT, which in a few left the potential's cell as it was.", "The formation energy is relative to bcc Na, bcc Li, hcp Mg and F₂ molecules.", "Our list of phases has no other structure of this formula, so none was compared.", "The gap of a halide in r²SCAN is typically 25 to 35% too narrow, by our tests."], "values": {"formation_energy_eV_per_atom": -3.524, "energy_above_hull_meV_per_atom": 32, "cohesive_energy_eV_per_atom": 4.68, "band_gap_eV": 8.28, "gap_is_direct": false, "least_direct_gap_eV": 8.36, "density_g_per_cm3": 2.99, "volume_Å3_per_atom": 10.26, "magnetic_order": "none", "dimensions_of_bonding": 3, "is_polar": false, "nearest_neighbours_Å": {"Li–F": 1.96, "Mg–F": 1.97, "Na–F": 2.64}, "neighbours": {"Na": "12 F at 2.64 Å [NaF₁₂ icosahedron]", "Li": "4 F at 1.96 Å [LiF₄ square, angles 86 to 94°]", "Mg": "6 F at 1.97 Å [MgF₆ octahedron]", "F": "1 Li at 1.96 Å, 2 Mg at 1.97 Å and 1 Na at 2.64 Å"}, "shortest_distances_of_other_pairs_Å": {"Na–Mg": 3.22, "Li–Mg": 3.22, "Na–Li": 3.72, "Li–Li": 3.72, "Mg–Mg": 3.72}, "lowest_mixture_of_other_formulas": [{"formula": "MgF2", "space_group": "P4_2/mnm", "share_of_atoms": 0.45, "formation_energy_eV_per_atom": -3.835, "structure_is_from": "the Materials Project"}, {"formula": "LiF", "space_group": "Fm-3m", "share_of_atoms": 0.3, "formation_energy_eV_per_atom": -3.171, "structure_is_from": "the Materials Project"}, {"formula": "NaMgF3", "space_group": "Pnma", "share_of_atoms": 0.25, "formation_energy_eV_per_atom": -3.513, "structure_is_from": "the Materials Project"}], "energy_above_that_mixture_meV_per_atom": 32}, "structure": {"cell": {"a": 7.431}, "sites": [["Na", "2a", 0, 0, 0], ["Li", "6b", 0, 0.5, 0.5], ["Mg", "8c", 0.25, 0.25, 0.25], ["F", "24g", 0, 0.1798, 0.3062]], "relaxed_in": "r²SCAN", "before_relaxation": {"source": "a calculated one from the Alexandria database", "space_group": "Im-3", "cell": {"a": 7.55}, "sites": [["Na", "2a", 0, 0, 0], ["Li", "6b", 0, 0.5, 0.5], ["Mg", "8c", 0.25, 0.25, 0.25], ["F", "24g", 0, 0.1802, 0.3058]]}}, "notes_on_the_results": {"notes": ["Through its 12 F, Na shares faces with 8 Mg, and edges with 6 Li. Through its 4 F, Li shares edges with 2 Na, and corners with 8 Mg. Through its 6 F, Mg shares faces with 2 Na, and corners with 6 Li and 6 Mg (Mg–F–Mg 140°).", "No moments survive from a start with parallel spins.", "The band gap is indirect, from H to Γ. The least direct gap lies at Γ."]}, "run_times": {"relaxation_and_ground_state": ["The learned potential PET-MAD, first guess at the structure, which DFT may not use (20 atoms): 12 s on 4 vCPUs (AMD EPYC).", "r²SCAN single point, 2 runs (20 atoms): 14 s (4×4×4 k-mesh, spin-polarised) and 16 s (6×6×6 k-mesh) on 4 vCPUs (Intel Xeon).", "r²SCAN relaxation (20 atoms, 4×4×4 k-mesh, 6 steps): 19 s on 4 vCPUs (Intel Xeon).", "r²SCAN single point with band energies, 2 runs (20 atoms, 4×4×4 k-mesh): 11 s (bands at 4 k-points) and 16 s (bands at 23 k-points) on 4 vCPUs (Intel Xeon).", "Together these used 5.9 vCPU-minutes."]}}